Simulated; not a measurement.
{"formula": "Sc3FeC4", "space_group": "Immm", "property": "a calculation that gave no result", "of": {"calculation": "small strains"}, "method": {"name": "small strains, for the crystal as relaxed in r²SCAN", "program": "The DFT code for the ground state"}, "notes": ["The remaining notes are on the crystal's structure and ground state.", "r²SCAN can give a metal moments that are too large, or that the real one lacks, and can choose the wrong order."], "caution": "The crystal's structure or ground state is in some doubt; see the notes after the results.", "structure": {"cell": {"a": 3.429, "b": 4.368, "c": 11.973}, "sites": [["Sc", "2a", 0, 0, 0], ["Sc", "4j", 0.5, 0, 0.3114], ["Fe", "2c", 0.5, 0.5, 0], ["C", "8l", 0, 0.334, 0.3758]], "relaxed_in": "r²SCAN", "starting_structure": "a measured one from the Crystallography Open Database"}, "ground_state": {"method": "r²SCAN", "program": "dft", "energy_above_hull_meV_per_atom": 0, "magnetic_order": "ferrimagnetic"}, "notes_on_the_results": {"notes": ["A strained cell's electrons did not reach self-consistency.", "The remaining notes are on the crystal's structure and ground state.", "In its magnetic order, a distortion shifts atoms by up to 0.02 Å, which is averaged out in the structure that is given."]}, "run_times": {"this_calculation": ["r²SCAN relaxation in a fixed cell for the elastic constants (16 atoms, 1,792 k-points, spin-polarised, 6 steps): 10 min on 16 vCPUs (AMD EPYC).", "r²SCAN relaxation in a fixed cell for the elastic constants, with its SCF unconverged, 4 runs (16 atoms, 1,792 k-points, spin-polarised): 8.5 to 16 min each on 16 vCPUs (AMD EPYC), summing to 48 min.", "Together these used 15 vCPU-hours."]}}